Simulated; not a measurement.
{"formula": "MnSb", "space_group": "P6_3/mmc", "property": "electric field gradients and quadrupole couplings", "method": {"name": "r²SCAN", "program": "dft", "known_error": "In our tests on 74 crystals, none a known magnet or with a U, 83 quadrupole couplings lay typically 10% from the measured ones, but small ones can be far off, and in four salts with nearly degenerate d orbitals Fe's Mössbauer splittings were mostly 1.6 to 3 times too large."}, "notes": ["The gradients are for atoms at rest. Vzz is the tensor's principal value of largest size. A coupling is the size of eQVzz/h, for the isotope's tabulated quadrupole moment Q (Stone, IAEA, INDC(NDS)-0833, 2021).", "Spin–orbit coupling is left out, which can move the gradients at and beside Sb. In our tests it moved some heavy elements' by next to nothing, and Bi's in Bi₂Se₃ by over half.", "The gradients are those of the magnetic state, whose order, uneven filling of the orbitals or slight distortion can give a site a gradient or an asymmetry that the structure's symmetry forbids. Where it makes a site's atoms differ, the largest is given. An NQR line leaves out the hyperfine field of that order, which would split it.", "The remaining notes are on the crystal's structure and ground state.", "r²SCAN can give a metal moments that are too large, or that the real one lacks, and can choose the wrong order.", "r²SCAN's large moments on Mn made several metals' volumes over 5% too large in our tests."], "caution": "Some of these results are doubtful; see the notes after them.", "structure": {"cell": {"a": 4.147, "c": 5.804}, "sites": [["Mn", "2a", 0, 0, 0], ["Sb", "2c", "1/3", "2/3", 0.25]], "relaxed_in": "r²SCAN", "starting_structure": "a measured one from the Crystallography Open Database"}, "values": {"sites": {"Mn": {"Vzz_1e21_V_per_m2": -2.87, "asymmetry": 0.0, "isotope": "55Mn", "quadrupole_coupling_size_MHz": 22.9, "highest_NQR_line_MHz": 6.88}, "Sb": {"Vzz_1e21_V_per_m2": 3.85, "asymmetry": 0.0, "Vzz_axis": "along c", "isotope": "121Sb", "quadrupole_coupling_size_MHz": 50.5, "highest_NQR_line_MHz": 15.2}}}, "ground_state": {"method": "r²SCAN", "program": "dft", "energy_above_hull_meV_per_atom": 0, "magnetic_order": "ferromagnetic"}, "notes_on_the_results": {"notes": ["By Löwdin's projections, Sb's p orbital along the axis of Vzz holds 1.27 electrons, and the two across it 1.31 each on average. These counts move charge from anions to cations, so they compare only between sites with like neighbours, and to about 0.03 electron. So small an imbalance says little about the gradient.", "At Mn, a coarser mesh of k-points may change the gradient by up to a quarter, or by 0.04 × 10²¹ V/m² where it is small."]}, "run_times": {"this_property": ["r²SCAN single point with electric field gradients, 2 runs (4 atoms, spin-polarised): 26 s (5,600 k-points) and 56 s (13,851 k-points) on 16 vCPUs.", "r²SCAN single point (4 atoms, 3,072 k-points, spin-polarised): 1.7 min on 4 vCPUs (AMD EPYC).", "Together these used 29 vCPU-minutes."]}}